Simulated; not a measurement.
{"capacitor": "A film of polar (Pca2₁) Hf₀.₅Zr₀.₅O₂ (001), 8 cation planes thick, at the polar bulk's lattice, between Ti-ended TiN(111) electrodes, with 1/6 O added for each outermost cation at the top face", "model": "It's a periodic stack at 0 K, which starts as one domain with abrupt, coherent interfaces, though the search may move their outermost anions. One slab of the electrode joins the film's top to the next image's bottom, which shorts the capacitor. The cell's area is 79.2 Å², each plane has 6 of the film's cations, and the electrodes are strained onto it. The alloy is one ordered arrangement, with the same composition in every layer, so its gap can differ from a random alloy's. Unless a change is named, the film starts stoichiometric, with each face ending in half of a plane of O, one for each outermost cation. Polarisation is counted from the cubic fluorite's, with every O kept between its two planes of cations.", "method": "Plane-wave PAW DFT in VASP 6.6.1 at 520 eV, with 2 irreducible k-points, Gaussian smearing of 0.15 eV and no spin. For each face the learned potential PET-MAD proposed structures, from a basin-hopping search of the registry and the outermost atoms' places, at one orientation of the electrode. Where it found several low ones, they were ranked by three DFT steps each, in a film of 6 cation planes whose middle was held as in the bulk. The whole stack's atoms and its third cell vector were then relaxed in r²SCAN+rVV10, with PET-MAD proposing the steps. Every other method is a single point on that structure. A barrier is the distance from the Fermi level to the film's band edge, extrapolated to its outermost cations along the straight line of the electrostatic potential at its middle's atoms, whose slope is the field. In a polar (001) fluorite that line is fitted with a tail from each face, which falls to 31% a plane, so its field is the one that the middle would have without the faces' distortions. r²SCAN+rVV10's edges are those of a crystal that repeats the film's middle, on a Γ-centred mesh and without spin–orbit coupling. Each other method's edges are those, moved by its difference from r²SCAN+rVV10 in the bulk. r²SCAN+rVV10, PBEsol, LDA and RPBE, whose gaps are too small, are each self-consistent in the whole stack, as is TASK, whose gap is wider. The values with HSE06's edges keep r²SCAN+rVV10's potential and Fermi level in the stack. The polarisation is the Berry phase of the crystal that repeats the middle, and the displacement field adds the electrons' response to the film's field, by PBEsol's optical permittivity. A layer's offset is null where it lacks a fifth or more of the bulk's anions. A contact is a pair within 1.2 times the sum of its covalent radii, and isn't a bond where anions lie between two metals.", "known_errors": "These ideal interfaces miss our marks against measured ones, which are rough, oxidised and full of defects. Our 52 barriers with HSE06's edges are a mean of 0.6 eV (28%) off, counting three that we couldn't calculate as wholly wrong, and their changes between electrodes 0.47 eV (94%), with 71% of signs right. In GaN the Fermi level always came out too near the valence band, by up to 1.2 eV. In our own tests, HSE06 in the whole stack differed from its edges alone by a mean of 0.15 eV, and by up to 0.7 (25%). An electrode twice as thick moved two stacks' barriers by up to 0.07 eV (3%), and Quantum ESPRESSO matched VASP's PBEsol barriers to a mean of 0.01 eV (under 1%). The barriers' changes on switching also miss our mark. Eight are a mean of 0.7 eV (130%) from measured ones, which is worse than guessing no change. SrRuO₃'s screening length on BaTiO₃ is 2.1 and 3.4 times two measured ones. An electrode twice as thick moved two stacks' changes by 0.05 eV (14 and 10%). The four built-in voltages that we checked against measurements were a mean of 1.3 V (about 190%) off, and two had the wrong sign. These energies have no measured values to be checked against. Faces of nearly the same energy can have very different barriers, and the search can miss a lower one. Between HfO₂, Hf₀.₅Zr₀.₅O₂ and ZrO₂ on one electrode, beyond the usual shift between those films, 30% of the barriers differed by over 0.25 eV (14% of their mean), and the worst by 2.5 eV, which can reverse the change on switching. So such a difference may come from the face that was found, and not from the film or electrode.", "numerical_checks": {"polarised_upwards": "The relaxation took 16 DFT points, and left a largest force of 0.031 eV/Å. With the faces' tails fitted, r²SCAN+rVV10's voltage across the film, as the top's barrier less the bottom's, is -0.22 V, where a plain line gives -0.03. A single point with spin ended with moments of up to 0.27 µB, on Ti, and an energy 0.074 eV a cell lower. A finer k-mesh moves PBEsol's barriers by up to 0.005 eV (0.1% of its gap), and the voltage across the film from -0.175 to -0.169 V (by 3%). Spin moves r²SCAN+rVV10's barriers by up to 0.042 eV (0.9% of its gap), and the voltage across the film from -0.222 to -0.162 V (by 27%).", "polarised_downwards": "The relaxation took 9 DFT points, and left a largest force of 0.042 eV/Å. With the faces' tails fitted, r²SCAN+rVV10's voltage across the film, as the top's barrier less the bottom's, is 0.49 V, where a plain line gives 0.27. A single point with spin ended with moments of up to 0.29 µB, on Ti, and an energy 0.118 eV a cell lower. A finer k-mesh moves PBEsol's barriers by up to 0.003 eV (0.1% of its gap), and the voltage across the film from 0.407 to 0.404 V (by 1%). Spin moves r²SCAN+rVV10's barriers by up to 0.044 eV (1.0% of its gap), and the voltage across the film from 0.488 to 0.439 V (by 10%)."}, "doubts": ["Some of these results are doubtful; see the notes after them."], "the_film's_bulk": {"lattice": "stress-free", "atoms_in_its_cell": 12, "that_cell's_r²SCAN+rVV10_edges_A": [5.245, 5.035, 5.057], "angles_deg": [90.0, 90.0, 90.0], "gaps_eV": {"r²SCAN+rVV10": 4.59, "PBEsol": 4.03, "LDA": 3.97, "RPBE": 4.14, "TASK": 5.33, "HSE06": 5.75}, "the_polar_phase's_r²SCAN+rVV10_polarisation_across_the_film_uC_per_cm2": 54.7, "its_PBEsol_optical_permittivity": 5.22}, "the_electrodes": {"crystal": "rock-salt TiN", "face": "Ti-ended TiN(111)", "r²SCAN+rVV10_bulk_a_b_c_A": [4.222, 4.222, 4.222], "principal_strains_to_fit_the_film_percent": [1.4, 1.2], "atomic_planes": 7, "atoms_in_its_first_plane": {"Ti": 10}}, "on_switching": {"about": "Each polarity has its own lowest interfaces, so these include any change in their bonding or registry, which a real electrode may not follow. The effective screening length is ε₀ times the barrier's change over the displacement field's, and is negative where that bonding outweighs the imperfect screening.", "the_bottom_electrode": {"electron_barrier_with_the_polarisation_pointing_away_less_towards_it_eV": {"r²SCAN+rVV10": 0.56, "PBEsol": 0.47, "LDA": 0.45, "RPBE": 0.5, "TASK": 0.66, "the_methods_agree_in_sign": "yes", "PBEsol_on_a_finer_k-mesh": 0.46, "r²SCAN+rVV10_with_spin": 0.51}, "r²SCAN+rVV10_effective_screening_length_A": 0.048}, "the_top_electrode": {"electron_barrier_with_the_polarisation_pointing_away_less_towards_it_eV": {"r²SCAN+rVV10": 0.15, "PBEsol": 0.12, "LDA": 0.12, "RPBE": 0.12, "TASK": 0.19, "the_methods_agree_in_sign": "yes", "PBEsol_on_a_finer_k-mesh": 0.11, "r²SCAN+rVV10_with_spin": 0.09}, "r²SCAN+rVV10_effective_screening_length_A": 0.013}, "built-in_voltage_as_the_top's_electron_barrier_less_the_bottom's_interpolated_to_no_displacement_field_V": {"r²SCAN+rVV10": 0.14, "PBEsol": 0.13, "LDA": 0.13, "RPBE": 0.13, "TASK": 0.16, "the_methods_agree_in_sign": "yes"}, "mean_of_the_two_electron_barriers_upwards_less_downwards_eV": {"r²SCAN+rVV10": 0.2, "PBEsol": 0.18, "LDA": 0.17, "RPBE": 0.19, "TASK": 0.24, "the_methods_agree_in_sign": "yes"}, "energy_polarised_upwards_less_downwards_J_per_m2": {"r²SCAN+rVV10": 0.0, "PBEsol": 0.0, "LDA": 0.04, "RPBE": -0.07, "the_methods_agree_in_sign": "no", "PBEsol_on_a_finer_k-mesh": 0.0, "r²SCAN+rVV10_with_spin": 0.01}, "r²SCAN+rVV10_voltage_on_the_top_electrode_that_would_make_both_equally_stable_to_first_order_V": 0.0}, "what_the_change_does": {"about": "These are against the same capacitor with no change. The changed face was searched afresh, so they include any change in its reconstruction or registry, which can outweigh a small change's own effect. The O comes from O₂ at 0 K, with no zero-point energy or correction of the molecule's binding.", "without_the_change": "It stays polar, with 90% of the bulk's polarisation across its middle, though at a face it became distorted.", "polarised_upwards": {"outcome": "It stays polar, with 97% of the bulk's polarisation across its middle.", "shift_of_the_top's_electron_barrier_eV": {"r²SCAN+rVV10": 0.34, "PBEsol": 0.31, "LDA": 0.3, "RPBE": 0.33, "TASK": 0.39, "the_methods_agree_in_sign": "yes"}, "energy_of_the_change_eV_for_each_atom_added": {"r²SCAN+rVV10": -5.56, "PBEsol": -5.16, "LDA": -5.5, "RPBE": -4.98, "the_methods_agree_in_sign": "yes", "PBEsol_on_a_finer_k-mesh": -5.17, "r²SCAN+rVV10_with_spin": -5.52}}, "polarised_downwards": {"outcome": "It stays polar, with 92% of the bulk's polarisation across its middle, though at a face it became distorted.", "shift_of_the_top's_electron_barrier_eV": {"r²SCAN+rVV10": -0.05, "PBEsol": -0.04, "LDA": -0.04, "RPBE": -0.05, "TASK": -0.06, "the_methods_agree_in_sign": "too close to tell"}, "energy_of_the_change_eV_for_each_atom_added": {"r²SCAN+rVV10": -5.57, "PBEsol": -5.16, "LDA": -5.67, "RPBE": -4.63, "the_methods_agree_in_sign": "yes", "PBEsol_on_a_finer_k-mesh": -5.19, "r²SCAN+rVV10_with_spin": -5.58}}}, "polarised_upwards": {"outcome": "It stays polar, with 97% of the bulk's polarisation across its middle.", "between_the_outermost_cation_planes_A": 17.49, "barriers_at_the_bottom_and_top_eV": {"HSE06's edges on r²SCAN+rVV10's line-up": {"for_electrons": [1.37, 1.15], "for_holes": [4.38, 4.6]}, "r²SCAN+rVV10": {"for_electrons": [0.95, 0.73], "for_holes": [3.65, 3.87]}, "PBEsol": {"for_electrons": [0.8, 0.62], "for_holes": [3.23, 3.41]}, "LDA": {"for_electrons": [0.77, 0.6], "for_holes": [3.21, 3.38]}, "RPBE": {"for_electrons": [0.84, 0.65], "for_holes": [3.3, 3.49]}, "TASK": {"for_electrons": [1.18, 0.9], "for_holes": [4.15, 4.43]}, "PBEsol_on_a_finer_k-mesh": {"for_electrons": [0.79, 0.62], "for_holes": [3.24, 3.41]}, "r²SCAN+rVV10_with_spin": {"for_electrons": [0.91, 0.75], "for_holes": [3.69, 3.85]}}, "upward_field_in_the_film_MV_per_cm": {"r²SCAN+rVV10": -1.3, "PBEsol": -1.0, "LDA": -0.9, "RPBE": -1.1, "TASK": -1.6}, "r²SCAN+rVV10_in_the_middle": {"upward_polarisation_of_its_structure_at_no_field_uC_per_cm2": 53.1, "upward_displacement_field_uC_per_cm2": 52.5, "strain_across_the_film_percent": 0.1}, "r²SCAN+rVV10_cation_planes_from_the_bottom": {"height_A": [0.0, 2.49, 5.02, 7.55, 10.08, 12.62, 15.12, 17.49], "cations'_offset_above_their_layer's_anions_A": [null, 0.27, 0.28, 0.28, 0.28, 0.28, 0.2, null], "that_offset_in_the_bulk_A": [0.29, 0.29, 0.29, 0.29, 0.29, 0.29, 0.29, 0.29], "states_at_the_Fermi_level_per_eV_and_cation": [0.24, 0.012, 0.0017, 0.00019, 0.00032, 0.0049, 0.031, 0.16], "nearest_phase_of_each_pair_of_neighbouring_layers": ["polar upwards", "polar upwards", "polar upwards", "polar upwards", "polar upwards", "polar upwards", "polar upwards, but distorted"], "cations'_mean_Bader_charge_e": [2.2, 2.67, 2.67, 2.67, 2.67, 2.64, 2.54, 1.96]}, "r²SCAN+rVV10_interfaces": {"bottom": {"outermost_cations_to_the_electrode's_first_plane_A": 2.78, "that_plane's_buckling_A": 0.15, "outermost_non-metals'_heights_beyond_those_cations_A": {"O": [1.39, 1.44, 1.49, 1.52, 1.67, 1.67]}, "contacts_from_the_film_to_the_electrode": [{"pair": "O–Ti", "per_nm2": 22.7, "shortest_and_mean_A": [2.07, 2.16]}, {"pair": "Zr–Ti", "per_nm2": 12.6, "shortest_and_mean_A": [2.9, 3.41]}, {"pair": "Hf–Ti", "per_nm2": 13.9, "shortest_and_mean_A": [2.94, 3.46]}], "Bader_charge_of_the_electrode's_nearer_half_e_per_nm2": 6.18, "outermost_non-metals'_mean_Bader_charges_e": {"O": -1.4}, "search": "PET-MAD relaxed 192 structures, and DFT tried 4. In J/m² over the chosen one they had 0.05, 0.00, 0.08, 0.08 in r²SCAN+rVV10, roughly, and -0.01, 0.00, 0.02, 0.09 on PET-MAD."}, "top": {"outermost_cations_to_the_electrode's_first_plane_A": 2.69, "that_plane's_buckling_A": 0.16, "outermost_non-metals'_heights_beyond_those_cations_A": {"O": [1.3, 1.31, 1.41, 1.47, 1.47, 1.5, 1.53]}, "contacts_from_the_film_to_the_electrode": [{"pair": "O–Ti", "per_nm2": 26.5, "shortest_and_mean_A": [2.04, 2.17]}, {"pair": "Zr–Ti", "per_nm2": 12.6, "shortest_and_mean_A": [2.89, 3.41]}, {"pair": "Hf–Ti", "per_nm2": 12.6, "shortest_and_mean_A": [2.92, 3.28]}], "the_film_is_reconstructed_here": "Its atoms under the outermost cations lie up to 1.0 Å from the bulk's sites.", "Bader_charge_of_the_electrode's_nearer_half_e_per_nm2": 7.26, "outermost_non-metals'_mean_Bader_charges_e": {"O": -1.4}, "search": "PET-MAD relaxed 192 structures, and DFT tried 4. In J/m² over the chosen one they had 0.12, 0.09, 0.00, 0.17 in r²SCAN+rVV10, roughly, and -0.10, -0.02, 0.00, 0.28 on PET-MAD."}}, "r²SCAN+rVV10_structure": {"formula": "O97Hf24Zr24Ti40N30", "cell_A": [[5.245, 0.0, 0.0], [0.005, 15.105, 0.0], [1.15, 5.954, 30.047]], "only_these_atoms_are_printed": "those from 0.7 Å inside the outermost cations' planes to 3.7 Å outside", "atoms_x_y_z_A": "Ti 3.41 11.93 -2.87; Ti 0.81 10.42 -2.85; Ti 0.74 13.47 -2.83; Ti 3.28 14.96 -2.77; Ti 0.79 4.43 -2.77; Ti 3.43 2.84 -2.76; Ti 3.32 8.94 -2.75; Ti 0.70 1.38 -2.75; Ti 0.78 7.42 -2.72; Ti 3.39 5.91 -2.72; O 4.32 10.50 -1.67; O 1.70 11.96 -1.67; O 4.25 1.24 -1.52; O 1.46 14.89 -1.49; O 4.11 13.49 -1.44; O 1.45 9.01 -1.39; Hf 5.10 14.98 -0.06; Zr 2.52 7.50 -0.03; Zr 2.55 2.44 -0.02; Hf 5.17 4.92 0.00; Hf 5.22 9.87 0.05; Zr 2.59 12.54 0.07; Zr 2.47 4.94 17.32; Zr 2.45 10.13 17.34; Hf 5.13 2.03 17.39; Hf 0.12 7.45 17.53; Zr 2.97 14.72 17.66; Hf 0.37 12.91 17.70; O 1.08 5.89 18.79; O 3.63 1.40 18.80; O 1.07 8.79 18.90; O 3.79 7.33 18.95; O 0.93 2.84 18.96; O 3.67 10.25 18.99; O 3.57 4.37 19.02; Ti 4.58 14.81 20.06; Ti 1.92 1.30 20.12; Ti 1.90 13.35 20.13; Ti 2.01 7.35 20.18; Ti 4.50 11.83 20.19; Ti 4.46 2.83 20.21; Ti 4.51 5.83 20.21; Ti 4.51 8.86 20.22; Ti 1.85 4.26 20.22; Ti 1.91 10.32 20.22"}}, "polarised_downwards": {"outcome": "It stays polar, with 92% of the bulk's polarisation across its middle, though at a face it became distorted.", "between_the_outermost_cation_planes_A": 17.45, "barriers_at_the_bottom_and_top_eV": {"HSE06's edges on r²SCAN+rVV10's line-up": {"for_electrons": [0.82, 1.3], "for_holes": [4.92, 4.44]}, "r²SCAN+rVV10": {"for_electrons": [0.39, 0.88], "for_holes": [4.19, 3.7]}, "PBEsol": {"for_electrons": [0.33, 0.74], "for_holes": [3.69, 3.28]}, "LDA": {"for_electrons": [0.32, 0.72], "for_holes": [3.65, 3.24]}, "RPBE": {"for_electrons": [0.34, 0.77], "for_holes": [3.79, 3.35]}, "TASK": {"for_electrons": [0.51, 1.09], "for_holes": [4.8, 4.23]}, "PBEsol_on_a_finer_k-mesh": {"for_electrons": [0.33, 0.73], "for_holes": [3.69, 3.28]}, "r²SCAN+rVV10_with_spin": {"for_electrons": [0.4, 0.84], "for_holes": [4.18, 3.75]}}, "upward_field_in_the_film_MV_per_cm": {"r²SCAN+rVV10": 2.8, "PBEsol": 2.3, "LDA": 2.3, "RPBE": 2.5, "TASK": 3.3}, "r²SCAN+rVV10_in_the_middle": {"upward_polarisation_of_its_structure_at_no_field_uC_per_cm2": -50.4, "upward_displacement_field_uC_per_cm2": -49.1, "strain_across_the_film_percent": 0.2}, "r²SCAN+rVV10_cation_planes_from_the_bottom": {"height_A": [0.0, 2.31, 4.82, 7.36, 9.89, 12.42, 14.95, 17.45], "cations'_offset_above_their_layer's_anions_A": [null, -0.18, -0.27, -0.27, -0.27, -0.27, -0.26, null], "that_offset_in_the_bulk_A": [-0.29, -0.29, -0.29, -0.29, -0.29, -0.29, -0.29, -0.29], "states_at_the_Fermi_level_per_eV_and_cation": [0.36, 0.07, 0.018, 0.0015, 0.00039, 0.0019, 0.012, 0.21], "nearest_phase_of_each_pair_of_neighbouring_layers": ["distorted", "polar downwards", "polar downwards", "polar downwards", "polar downwards", "polar downwards", "polar downwards"], "cations'_mean_Bader_charge_e": [1.96, 2.53, 2.63, 2.67, 2.67, 2.67, 2.67, 2.28]}, "r²SCAN+rVV10_interfaces": {"bottom": {"outermost_cations_to_the_electrode's_first_plane_A": 2.63, "that_plane's_buckling_A": 0.2, "outermost_non-metals'_heights_beyond_those_cations_A": {"O": [1.26, 1.26, 1.27, 1.28, 1.42, 1.53]}, "contacts_from_the_film_to_the_electrode": [{"pair": "O–Ti", "per_nm2": 22.7, "shortest_and_mean_A": [2.09, 2.19]}, {"pair": "Hf–Ti", "per_nm2": 12.6, "shortest_and_mean_A": [2.86, 3.27]}, {"pair": "Zr–Ti", "per_nm2": 13.9, "shortest_and_mean_A": [2.88, 3.37]}], "the_film_is_reconstructed_here": "Its atoms under the outermost cations lie up to 0.9 Å from the bulk's sites.", "Bader_charge_of_the_electrode's_nearer_half_e_per_nm2": 5.86, "outermost_non-metals'_mean_Bader_charges_e": {"O": -1.41}, "search": "PET-MAD relaxed 192 structures, and DFT tried 4. In J/m² over the chosen one they had 0.00, 0.08, 0.08, 0.11 in r²SCAN+rVV10, roughly, and 0.00, 0.01, 0.04, 0.08 on PET-MAD."}, "top": {"outermost_cations_to_the_electrode's_first_plane_A": 2.78, "that_plane's_buckling_A": 0.16, "outermost_non-metals'_heights_beyond_those_cations_A": {"O": [1.4, 1.41, 1.48, 1.49, 1.5, 1.63, 1.64]}, "contacts_from_the_film_to_the_electrode": [{"pair": "O–Ti", "per_nm2": 26.5, "shortest_and_mean_A": [2.09, 2.17]}, {"pair": "Zr–Ti", "per_nm2": 12.6, "shortest_and_mean_A": [2.88, 3.41]}, {"pair": "Hf–Ti", "per_nm2": 12.6, "shortest_and_mean_A": [2.94, 3.42]}], "Bader_charge_of_the_electrode's_nearer_half_e_per_nm2": 7.13, "outermost_non-metals'_mean_Bader_charges_e": {"O": -1.4}, "search": "PET-MAD relaxed 192 structures, and DFT tried 4. In J/m² over the chosen one they had 0.02, 0.00, 0.04, 0.09 in r²SCAN+rVV10, roughly, and -0.01, 0.00, 0.11, 0.21 on PET-MAD."}}, "r²SCAN+rVV10_structure": {"formula": "O97Hf24Zr24Ti40N30", "cell_A": [[5.245, 0.0, 0.0], [0.005, 15.105, 0.0], [0.957, 3.578, 29.946]], "only_these_atoms_are_printed": "those from 0.7 Å inside the outermost cations' planes to 3.7 Å outside", "atoms_x_y_z_A": "N 0.13 9.00 -3.70; N 2.78 7.47 -3.69; Ti 3.66 15.06 -2.73; Ti 0.99 1.44 -2.69; Ti 1.04 13.52 -2.67; Ti 1.03 7.51 -2.65; Ti 3.57 2.96 -2.65; Ti 3.68 5.94 -2.63; Ti 3.54 12.01 -2.59; Ti 0.97 4.51 -2.59; Ti 3.63 8.97 -2.57; Ti 0.98 10.51 -2.53; O 1.90 15.05 -1.53; O 4.47 1.45 -1.42; O 4.38 13.73 -1.28; O 1.80 3.05 -1.27; O 1.85 12.03 -1.26; O 4.45 4.29 -1.26; Zr 2.67 4.96 -0.12; Zr 2.67 10.07 -0.04; Hf 0.13 12.41 -0.02; Hf 0.13 2.71 -0.01; Hf 0.03 7.70 0.02; Zr 3.02 15.00 0.17; Zr 2.67 7.46 17.38; Hf 0.02 10.10 17.39; Hf 0.08 0.02 17.44; Zr 2.71 2.49 17.48; Hf 0.18 5.02 17.50; Zr 2.75 12.52 17.52; O 3.84 11.01 18.85; O 1.20 6.51 18.86; O 3.85 5.09 18.93; O 1.08 3.64 18.94; O 1.18 12.46 18.95; O 3.63 8.04 19.09; O 0.99 9.54 19.10; Ti 4.67 12.60 20.15; Ti 1.93 14.05 20.18; Ti 4.63 3.49 20.19; Ti 1.90 2.02 20.21; Ti 2.03 5.03 20.21; Ti 4.54 0.47 20.24; Ti 1.97 11.04 20.26; Ti 4.59 6.54 20.26; Ti 1.92 8.05 20.31; Ti 4.52 9.57 20.31"}}, "notes_on_the_results": {"doubts": ["With the film polarised upwards, spin moves r²SCAN+rVV10's barriers by up to 0.042 eV (0.9% of its gap), and the voltage across the film from -0.222 to -0.162 V (by 27%)."]}, "run_times": ["r²SCAN+rVV10 relaxation of the film's bulk crystal in VASP (12 atoms): 974 s on 32 vCPUs (AMD EPYC).", "r²SCAN+rVV10, PBEsol, LDA, RPBE, TASK band edges of the film's bulk crystal in VASP (12 atoms): 110 s on 32 vCPUs (AMD EPYC).", "HSE06 band edges of the film's bulk crystal in VASP (12 atoms): 2,856 s on 32 vCPUs (AMD EPYC).", "r²SCAN+rVV10 Berry phases and PBEsol optical permittivity of the film's bulk crystal in VASP (12 atoms): 1,084 s on 32 vCPUs (AMD EPYC).", "r²SCAN+rVV10 relaxation of an electrode's bulk crystal in VASP (8 atoms): 752 s on 16 vCPUs (AMD EPYC).", "r²SCAN+rVV10 relaxation and single points of a molecule in VASP (2 atoms): 313 s on 16 vCPUs (AMD EPYC).", "search for an interface's structure with the learned potential PET-MAD, 4 runs (142 to 143 atoms): 795 to 923 s each on 32 vCPUs (AMD EPYC).", "first relaxation of a capacitor with the learned potential PET-MAD, 18 runs (178 to 215 atoms): 16 to 47 s each on 8 vCPUs (AMD EPYC, Intel Xeon).", "r²SCAN+rVV10 relaxation of a capacitor in VASP, with steps from PET-MAD, 21 runs (178 to 215 atoms): 2,712 to 10,782 s each on 32 vCPUs (AMD EPYC, Intel Xeon).", "r²SCAN+rVV10 single point of a capacitor in VASP, with Bader charges by critic2, 3 runs (214 to 215 atoms): 1,941 to 2,504 s each on 32 vCPUs (AMD EPYC).", "PBEsol, LDA, RPBE single points of a capacitor in VASP, 3 runs (214 to 215 atoms): 2,857 to 3,282 s each on 32 vCPUs (AMD EPYC, Intel Xeon).", "PBEsol single point of a capacitor in VASP, 3 runs (214 to 215 atoms): 3,284 to 3,536 s each on 32 vCPUs (AMD EPYC).", "r²SCAN+rVV10 single point of a capacitor with spin in VASP, 3 runs (214 to 215 atoms): 4,240 to 5,934 s each on 32 vCPUs (AMD EPYC).", "TASK single point of a capacitor in VASP, 3 runs (214 to 215 atoms): 1,863 to 2,772 s each on 32 vCPUs (AMD EPYC).", "r²SCAN+rVV10 band edges and Berry phase of a crystal that repeats the film's middle in VASP, 3 runs (12 atoms): 80 to 90 s each on 32 vCPUs (AMD EPYC, Intel Xeon)."]}